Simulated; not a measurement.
{"property": "adsorption energy", "adsorbate": "SiMe3(NHSiMe3)", "adsorbate_name": "hexamethyldisilazane", "adsorbate_formula": "C6H19NSi2", "surface": "Ru(0001), with a full layer of H in fcc hollows", "series": ["Adsorption of trimethylsilyl compounds, Me3SiX, on Ru(0001), with a full layer of H in fcc hollows, changing the group X", "Adsorption of SiMe3(NHSiMe3) on Ru(0001), changing how the surface is ended"], "definition": "The energy of the slab with one adsorbate, less those of the relaxed clean slab and the free adsorbate, so that a negative one means binding. It has no zero-point, thermal or spin–orbit term.", "method": "Plane-wave PAW DFT, with a dipole correction and Gaussian smearing of 0.2 eV, extrapolated to none. r²SCAN+rVV10 relaxed the slabs at a cutoff of 570 eV with a shifted 2×2 mesh, and their energies are single points with a shifted 3×3 mesh. rev-vdW-DF2 and vdW-DF2 each relaxed the lowest structure and its references again, with no search of its own (so a looser form may be lower in it) and with the slab scaled to its own lattice, at 510 eV (570 for vdW-DF2). The free adsorbate is in a box, at Γ with 0.01 eV of smearing, relaxed from a conformer that the learned potential OrbMol chose. The DFT code's cutoffs are the middle of a smooth edge, and its single points have its search for lower electronic states. The slab's runs have no spin.", "slab": "The slab was cut from the bulk crystal, with 4 atomic layers. The lowest 2 are held at the bulk's places. Its cell has 64 Ru and 16 H, and one adsorbate on one side, which is 0.99 per nm².", "search": "The learned potential PET-MAD with D3 and another learned potential proposed poses from 240 starts and 48 further moves. DFT took a few steps in 10 trials, and went on to relax 5. The search was for the whole molecule, and didn't look for its reactions, whose products may lie much lower. Starts were put in contact, so a barrier may lie between the gas and a structure here.", "known_errors": "This sort of face wasn't checked against measurements. On others r²SCAN+rVV10 mostly bound small adsorbates too strongly, with mean errors of 23% for atoms, radicals and CO on bare metals, 31% for other molecules there and 41% on bare conducting compounds. Against the RPA on its own structures, on Cu, Ru, Mo and TiN, r²SCAN+rVV10 bound molecules more strongly by 0.42 eV on average (44%, in 38 cases), and atoms and radicals by 0.45 eV (12%, in 17). rev-vdW-DF2 did so by 21% and 13%. In 70 random cases, two searches that were at least as thorough as this one differed by over 0.05 eV in five (by up to 1.2 eV, or about 50%), and in a sixth only one of them found a minimum with the molecule whole. So a lower structure is missed in a few per cent or more. In 25 cases, 1.3 to 2 times the area moved the energy by 0.02 eV on average (1%), and 0.19 at most. On ten metallic faces two more held layers moved CO's and O's energies by 0.06 eV on average (2%), and by 0.13 at most.", "adsorption_energy_eV": {"r²SCAN+rVV10": -0.66, "rev-vdW-DF2": -0.58, "vdW-DF2": -0.58}, "agreement": "The 3 functionals agree on the sign. They span 0.08 eV, or 12% of r²SCAN+rVV10's value.", "log10_of_the_desorption_rate_per_s": {"about": "Only an estimate, which takes the binding energy for the barrier. Its prefactor of 1e16 per second is assumed, and could be off by two or three powers of ten. Each 0.1 eV of error in the energy is about another, and r²SCAN+rVV10 mostly binds too strongly, so the true rate is probably higher, and may lie outside the range. A reaction may come first.", "150 °C": {"r²SCAN+rVV10": 8, "range_over_the_functionals": [8, 9]}, "300 °C": {"r²SCAN+rVV10": 10, "range_over_the_functionals": [10, 11]}}, "in_r²SCAN+rVV10": {"geometry": {"about": "A bond here is a distance within 0.4 Å of the sum of two covalent radii, or 0.3 Å with H.", "binding": "No atom of it is within bonding distance of the surface, and it has no ordinary hydrogen bond.", "pair_that_comes_nearest_to_a_bond_ang": {"adsorbate H to surface Ru": 2.97}, "height_of_its_lowest_C_over_the_outermost_Ru_ang": 4.05, "largest_move_in_the_slab_but_for_H_ang": {"Ru": 0.0}, "shortest_distance_to_its_periodic_images_ang": 3.36}, "parts_of_the_energy_eV": {"straining_the_slab": 0.0, "straining_the_adsorbate": 0.05, "between_its_periodic_images_without_the_slab": -0.03, "joining_the_two_in_those_shapes": -0.68}, "rVV10's_term_within_the_whole_eV": -0.58, "bader_charges_e": {"net_on_the_adsorbate's_atoms": -0.02}, "dipole_of_the_free_adsorbate_debye": 0.47, "work_function_clean_and_covered_eV": [5.08, 5.07], "d_band_centre_of_the_clean_site_from_the_fermi_level_eV": {"Ru": -1.82}, "other_relaxed_structures": [{"binding": "It has become C6H20NSi2 (with H from the slab, with no bond to the surface). Within the slab 3 Ru–H bonds opened.", "energy_from_the_same_zero_eV": -0.28}], "structure": {"about": "In Å, from the slab's nearest atom, with z along the outward normal.", "cell_ang": [[10.788, 0.0, 0.0], [-5.394, 9.343, 0.0], [0.0, 0.0, 31.0]], "adsorbate": ["Si 5.38 -0.15 3.73", "C 5.52 -0.12 5.59", "H 4.73 -0.70 6.07", "H 6.48 -0.55 5.89", "H 5.49 0.89 5.99", "C 5.70 -1.89 3.10", "H 5.51 -1.95 2.02", "H 5.04 -2.61 3.59", "H 6.73 -2.20 3.26", "C 6.69 0.99 3.03", "H 7.70 0.71 3.37", "H 6.52 2.03 3.33", "H 6.69 0.97 1.94", "C 0.97 0.97 3.03", "Si 2.63 1.48 3.73", "C 2.52 1.55 5.59", "C 3.05 3.20 3.11", "N 3.79 0.29 3.22", "H 1.04 0.83 1.94", "H 0.21 1.73 3.21", "H 0.63 0.03 3.46", "H 2.34 0.57 6.03", "H 3.42 1.96 6.05", "H 1.69 2.21 5.88", "H 2.32 3.94 3.43", "H 3.09 3.22 2.02", "H 4.03 3.52 3.47", "H 3.53 -0.14 2.34"], "nearest_atoms_of_the_slab": ["H 0.00 0.00 0.00", "H 6.75 2.36 0.00", "H 4.07 2.33 0.01", "H 6.76 -2.33 0.00", "H 2.71 0.00 0.01", "H 1.36 2.35 0.00", "H 2.71 4.69 0.01", "H 5.40 0.00 0.01", "H 4.05 -2.33 0.01", "H 8.11 0.00 0.01", "Ru 6.75 0.79 -1.03", "Ru 1.36 0.79 -1.03", "Ru 2.71 3.12 -1.03", "Ru 5.40 -1.55 -1.03", "H 5.41 -4.66 0.02", "H 5.40 4.68 0.02", "H -1.34 2.34 0.02", "Ru 4.05 0.79 -1.02", "H 1.36 -2.33 0.01", "Ru 2.70 -1.55 -1.02", "Ru -1.34 0.79 -1.03", "Ru 6.75 -3.89 -1.03", "Ru 5.40 3.12 -1.03", "Ru 0.01 3.12 -1.02", "Ru 4.05 -3.89 -1.03", "Ru 4.05 5.46 -1.03"]}}, "as_the_other_functionals_relaxed_it": {"rev-vdW-DF2": {"lattice_longer_by_percent": 0.5, "distance_from_its_H_to_Ru_ang": 3.07}, "vdW-DF2": {"lattice_longer_by_percent": 3.6, "distance_from_its_H_to_Ru_ang": 3.15}}, "orbital_levels_from_the_vacuum_eV": {"about": "An empty level within 1.2 eV of the vacuum is left out.", "r²SCAN+rVV10": {"free_adsorbate": {"highest_filled": -5.75}}}, "runs_below": "They are those on the slab with its adsorbate, and any that ran out of memory. The references' had like inputs, and are left out with their warnings. The first steps were stopped after six on purpose, which the DFT code can call a failure.", "run_times": ["run in the DFT code that needed more memory: 43 s on 8 vCPUs (AMD EPYC).", "relaxations with a learned potential, and not DFT (108 atoms): 31 s on one shared H100.", "search for poses with the learned potential PET-MAD-S 1.6.0 and D3 (108 atoms): 1,234 s on 16 vCPUs (Intel Xeon).", "r²SCAN+rVV10 first steps from several poses in the DFT code, 3 runs (108 atoms): 486 to 3,672 s each on 8 vCPUs (AMD EPYC, Intel Xeon).", "r²SCAN+rVV10 relaxation, 2 runs (108 atoms): 91 to 338 s each on 8 vCPUs (AMD EPYC, Intel Xeon).", "r²SCAN+rVV10 single point, 5 runs (108 atoms): 325 to 1,583 s each on 8 vCPUs (AMD EPYC, Intel Xeon).", "rev-vdW-DF2 relaxation (108 atoms): 231 s on 8 vCPUs (AMD EPYC).", "rev-vdW-DF2 single point (108 atoms): 105 s on 8 vCPUs (AMD EPYC).", "vdW-DF2 relaxation (108 atoms): 565 s on 8 vCPUs (AMD EPYC).", "vdW-DF2 single point (108 atoms): 373 s on 16 vCPUs (Intel Xeon)."]}